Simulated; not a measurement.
{"formula": "Au2Zn", "space_group": "P6_3/mmc", "property": "Mössbauer parameters", "of": {"nucleus": "197Au"}, "method": {"name": "r²SCAN", "program": "dft", "known_error": "Those of linear gold(I) were 11 to 38% too small, and those of square-planar gold(III) up to 1.9 mm/s off, most of all where the measured one is near zero."}, "notes": ["Spin–orbit coupling is left out, which can move the gradients at and beside Au. In our tests it moved some heavy elements' by next to nothing, and Bi's in Bi₂Se₃ by over half."], "caution": "The crystal's structure or ground state is in some doubt; see the notes after the results.", "values": {"sites": {"Au1": {"isomer_shift_mm_per_s": null, "quadrupole_splitting_mm_per_s": -1.29, "Vzz_1e21_V_per_m2": -12.1, "asymmetry": 0, "Vzz_axis": "along c (towards a neighbouring Au)"}, "Au2": {"isomer_shift_mm_per_s": null, "quadrupole_splitting_mm_per_s": 0.87, "Vzz_1e21_V_per_m2": 8.17, "asymmetry": 0, "Vzz_axis": "along c (towards a neighbouring Zn)"}}}, "structure": {"cell": {"a": 4.484, "c": 5.647}, "sites": [["Au", "2a", 0, 0, 0], ["Au", "2c", "1/3", "2/3", 0.25], ["Zn", "2d", "1/3", "2/3", 0.75]], "relaxed_in": "r²SCAN", "starting_structure": "a calculated one from the Open Quantum Materials Database"}, "ground_state": {"method": "r²SCAN", "program": "dft", "energy_above_hull_meV_per_atom": 14, "magnetic_order": "none"}, "notes_on_the_results": {"notes": ["The parameters are for atoms at rest. Velocities are for the γ ray of 77.3 keV. The splitting has the sign of eQVzz, for the ground level's tabulated quadrupole moment Q of +547 mb (Stone, IAEA, INDC(NDS)-0833, 2021). A site's number counts its element's sites in the structure's order.", "At Au1 the isomer shift comes out as −0.48 mm/s.", "At Au2 the isomer shift comes out as +2.02 mm/s.", "By Löwdin's projections in the DFT code, Au1's d orbitals hold 9.78 electrons, and dxy + dx²−y² − (dxz + dyz)/2 − dz² is +0.02, with z along the axis of Vzz; Au2's d orbitals hold 9.78 electrons, and dxy + dx²−y² − (dxz + dyz)/2 − dz² is −0.03, with z along the axis of Vzz. These counts move charge from anions to cations, so they compare only between sites with like neighbours, and to about 0.03 electron. A positive imbalance makes Vzz more positive, but uneven p orbitals, which aren't counted, often outweigh it.", "The isomer shift is against a source in Pt, from the density at the nucleus by a straight line that is fitted to the measured shifts of 12 sites. It misses those by nearly a fifth of their range, so the shift isn't given as a value.", "The remaining notes are on the crystal's structure and ground state.", "Another structure of this formula, one built by analogy with a form of MgAu₂, in space group Immm, lies 9 meV per atom below the crystal."]}, "run_times": {"this_property": ["r²SCAN single point with electric field gradients (6 atoms, 4,860 k-points): 50 s on 4 vCPUs (Intel Xeon).", "r²SCAN single point with electric field gradients on a coarser k-mesh as a check (6 atoms, 2,156 k-points): 24 s on 4 vCPUs (Intel Xeon).", "r²SCAN single point (6 atoms, 1,089 k-points): 11 s on 4 vCPUs (Intel Xeon).", "Together these used 5.7 vCPU-minutes."]}}